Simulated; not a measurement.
{"formula": "PdF2", "space_group": "P4_2/mnm", "property": "electric field gradients and quadrupole couplings", "method": {"name": "r²SCAN", "program": "dft", "known_error": "In our tests on 74 crystals, none a known magnet or with a U, 83 quadrupole couplings lay typically 10% from the measured ones, but small ones can be far off, and in four salts with nearly degenerate d orbitals Fe's Mössbauer splittings were mostly 1.6 to 3 times too large."}, "notes": ["The gradients are for atoms at rest. Vzz is the tensor's principal value of largest size.", "The gradients are those of the magnetic state, whose order, uneven filling of the orbitals or slight distortion can give a site a gradient or an asymmetry that the structure's symmetry forbids. Where it makes a site's atoms differ, the largest is given.", "The remaining notes are on the crystal's structure and ground state.", "r²SCAN can choose the wrong magnetic order, or give one to a crystal that really has none."], "caution": "Some of these results are doubtful; see the notes after them.", "values": {"sites": {"Pd": {"Vzz_1e21_V_per_m2": null}, "F": {"Vzz_1e21_V_per_m2": -11.8, "asymmetry": 0.58, "Vzz_axis": "at right angles to c"}}}, "structure": {"cell": {"a": 5.018, "c": 3.347}, "sites": [["Pd", "2a", 0, 0, 0], ["F", "4f", 0.3029, 0.3029, 0]], "relaxed_in": "r²SCAN", "starting_structure": "a measured one from the Crystallography Open Database"}, "ground_state": {"method": "r²SCAN", "program": "dft", "energy_above_hull_meV_per_atom": 0, "magnetic_order": "antiferromagnetic"}, "notes_on_the_results": {"notes": ["In 10²¹ V/m², Vzz comes out as +2.45 (asymmetry 0.93) at Pd. That isn't given as a value, since it's what is left of large parts that cancel, on which our codes have disagreed.", "By Löwdin's projections, F's p orbital along the axis of Vzz holds 1.99 electrons, and the two across it 1.83 each on average. These counts move charge from anions to cations, so they compare only between sites with like neighbours, and to about 0.03 electron. So small an imbalance says little about the gradient.", "Where the asymmetry is near 1, Vzz's sign and axis say little.", "The remaining notes are on the crystal's structure and ground state.", "Without a U, the gap in r²SCAN of a compound with moments on an open d shell can be several times too narrow."]}, "run_times": {"this_property": ["r²SCAN single point with electric field gradients (6 atoms, 432 k-points, spin-polarised): 33 s on 4 vCPUs (Intel Xeon).", "r²SCAN single point (6 atoms, 432 k-points, spin-polarised): 18 s on 4 vCPUs (AMD EPYC).", "Together these used 3.4 vCPU-minutes."]}}